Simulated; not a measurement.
{"formula": "SnSiP", "space_group": "Cmcm", "property": "one free layer's structure and bands, and the energy to peel it off the crystal", "method": {"name": "r²SCAN+rVV10", "program": "dft", "known_error": "In our tests its exfoliation energies lay within the wide scatter of measurements for three crystals and 35% under the one measurement for a fourth, and of gapless layers only graphene has been compared, whose work function it put 0.3 eV too low."}, "notes": ["Energies are for each Å² that the layer has in the crystal.", "The layer's values leave out spin–orbit coupling.", "The layer was relaxed with about 14 Å of vacuum between its images, keeping its symmetry, and wasn't tested for distortions or unstable vibrations. Its cell is converged to about 0.3% by its stress, with any steps made between relaxations in fixed cells.", "The space group and the ground state are the bulk crystal's, as are the sizes of the errors in the later notes, though their warnings about the method hold for the layer too."], "caution": "Some of these results are doubtful; see the notes after them.", "structure": {"free_layer": {"layer_group_in_its_standard_setting": "pmma", "cell": {"a": 3.451, "b": 3.988, "gamma": 90.0}, "columns": ["element", "x", "y", "height_Å"], "atoms": [["Sn", 0.0, 0.75, -3.764], ["Sn", 0.0, 0.25, 3.764], ["Si", 0.5, 0.25, -0.628], ["Si", 0.5, 0.75, 0.628], ["P", 0.0, 0.25, -2.048], ["P", 0.0, 0.75, 2.048]], "relaxed_in": "r²SCAN+rVV10"}, "bulk_crystal": {"cell": {"a": 3.484, "b": 18.958, "c": 4.129}, "sites": [["Sn", "4c", 0, 0.1958, 0.25], ["Si", "4c", 0, 0.4683, 0.25], ["P", "4c", 0, 0.8939, 0.25]], "relaxed_in": "r²SCAN+rVV10", "starting_structure": "a calculated one from the Alexandria database"}}, "values": {"exfoliation_energy_meV_per_Å2": 37.6, "exfoliation_energy_meV_per_atom": 90, "layer_band_gap_eV": 0.0, "layer_states_at_fermi_level_per_eV_per_atom": 0.2, "layer_work_function_eV": 3.74, "layer_magnetic_order": "none", "layer_thickness_between_outermost_nuclei_Å": 7.53, "layer_strain_when_freed_percent": {"least": -3.4, "greatest": -0.9}, "layer_spacing_in_the_crystal_Å": 9.48, "shortest_contact_between_layers_Å": 3.39}, "ground_state": {"method": "r²SCAN+rVV10", "program": "dft", "energy_above_hull_meV_per_atom": 74, "magnetic_order": "none"}, "notes_on_the_results": {"notes": ["The shortest contact between the crystal's layers is Sn–Sn, which may be partly a chemical bond, unlike those in the van der Waals crystals of our tests."]}, "run_times": {"this_property": ["r²SCAN+rVV10 single point, 3 runs (6 atoms, 1,568 k-points): 10 to 18 s each on 16 vCPUs (AMD EPYC), summing to 41 s.", "r²SCAN+rVV10 single point, 2 runs (6 atoms, 224 k-points, cell with vacuum): 20 to 23 s each on 4 vCPUs (AMD EPYC).", "r²SCAN+rVV10 relaxation in a fixed cell, 6 runs (6 atoms, 224 k-points, cell with vacuum, 5 steps): 9 to 14 s each on 16 vCPUs (AMD EPYC), summing to 69 s.", "r²SCAN+rVV10 single point with band energies (6 atoms, 224 k-points, bands at 154 k-points, cell with vacuum): 9 s on 16 vCPUs (AMD EPYC).", "Together these used 35 vCPU-minutes."]}}